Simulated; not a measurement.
{"formula": "RbNb3VCl11", "space_group": "Pnma", "property": "band gap", "method": {"name": "HSE06, without phonons or spin–orbit coupling", "program": "dft", "known_error": "In our tests on 44 magnetic insulators of 3d metals, HSE06 missed the measured gap, mostly an edge of absorption, by 0.7 eV on average, and was usually too wide."}, "notes": ["HSE06 can hold up moments and open a false gap in a compound that is really a metal, as many with one d electron or a mixed valence are.", "An atomic sphere holds only a third to three quarters of a 4d or 5d ion's spin.", "The remaining notes are on the crystal's structure and ground state.", "r²SCAN+U can choose the wrong magnetic order, or give one to a crystal that really has none."], "values": {"band_gap_eV": 1.27, "gap_type": null, "least_direct_gap_eV": null, "sizes_of_the_largest_moments_within_atomic_spheres_μB": {"V": 2.46, "Nb": 0.22}}, "structure": {"cell": {"a": 13.083, "b": 6.845, "c": 17.281}, "sites": [["Rb", "4c", 0.0087, 0.25, 0.2373], ["Nb", "4c", 0.3097, 0.25, 0.853], ["Nb", "8d", 0.2474, 0.5447, 0.4865], ["V", "4c", 0.3182, 0.25, 0.6629], ["Cl", "4c", 0.1381, 0.25, 0.91], ["Cl", "4c", 0.1723, 0.25, 0.5697], ["Cl", "4c", 0.3248, 0.25, 0.4157], ["Cl", "4c", 0.3439, 0.25, 0.0794], ["Cl", "4c", 0.4626, 0.25, 0.7546], ["Cl", "8d", 0.086, 0.5027, 0.4168], ["Cl", "8d", 0.1059, 0.0051, 0.0792], ["Cl", "8d", 0.2423, 0.0084, 0.7546]], "relaxed_in": "r²SCAN+U (U = 1 eV on V)", "starting_structure": "a measured one from the Crystallography Open Database"}, "ground_state": {"method": "r²SCAN+U", "program": "dft", "energy_above_hull_meV_per_atom": 0, "band_gap_eV": 0.62, "magnetic_order": "antiferromagnetic"}, "notes_on_the_results": {"notes": ["Whether the gap is direct is left open, since the calculated cell, of 128 atoms, is nearly 4 copies of a smaller one, whose bands it folds together."]}, "run_times": {"this_property": ["HSE06 single point with band energies (128 atoms, 2 k-points, bands at 1 k-point, spin-polarised): 5.0 min on 32 vCPUs (Intel Xeon)."]}}